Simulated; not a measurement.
{"formula": "Ba3SrLa2Te6", "space_group": "C2/m", "property": "plasma frequency and Fermi velocity", "method": {"name": "r²SCAN+rVV10", "program": "The DFT code and BoltzTraP2 26.3.1", "known_error": "In our tests on 28 metals, its plasma frequencies missed the measured ones by 13% in the median and were mostly too high, most of all in the magnets Fe and FeSn, at 1.7 and 2.6 times the measured."}, "notes": ["BoltzTraP2 interpolated the bands from 366 irreducible k-points. The sums over the Fermi surface are at 300 K, without spin–orbit coupling. The plasma frequency is Drude's, unscreened. All electrons are taken to have one mean free path λ, which isn't calculated. Correlations that make electrons heavier are left out."], "values": {"plasma_frequency_eV": 2.98, "rms_fermi_velocity_1e5_m_per_s": 5.85, "resistivity_times_mean_free_path_1e-16_ohm_m2": 33.2, "lowest_plasma_frequency_eV": 2.8, "highest_plasma_frequency_eV": 3.06, "resistivity_times_mean_free_path_along_best_axis_1e-16_ohm_m2": 31.3, "resistivity_times_mean_free_path_along_worst_axis_1e-16_ohm_m2": 36.8}, "structure": {"cell": {"a": 8.213, "b": 14.219, "c": 8.328, "beta": 109.16}, "sites": [["Ba", "2a", 0, 0, 0], ["Ba", "4g", 0, 0.3348, 0], ["Sr", "2d", 0, 0.5, 0.5], ["La", "4h", 0, 0.1669, 0.5], ["Te", "4i", 0.2395, 0, 0.73], ["Te", "8j", 0.2458, 0.3315, 0.7316]], "relaxed_in": "r²SCAN+rVV10", "starting_structure": "a calculated one from the Alexandria database"}, "ground_state": {"method": "r²SCAN+rVV10", "program": "dft", "energy_above_hull_meV_per_atom": 28, "magnetic_order": "none"}, "notes_on_the_results": {"notes": ["The plasma frequency is 2.80 eV at 4° from [101] and 3.06 across that direction, with a root mean square of 2.98. On their own k-mesh, these sums have 0.38 states per eV and atom at the Fermi level.", "The resistivity times λ is 31.3 × 10⁻¹⁶ Ω m² along b, 31.9 at 9° from [10−1] and 36.8 at 8° from [101], with a harmonic mean of 33.2."]}, "run_times": {"this_property": ["r²SCAN+rVV10 single point with band energies, 5 runs (12 atoms, 96 k-points): from 20 s (bands at 55 k-points) to 57 s (bands at 320 k-points) on 16 vCPUs (AMD EPYC), summing to 3.2 min.", "BoltzTraP2, band interpolation and Boltzmann transport, 3 runs (12 atoms): from 2 s (6 bands, 150 irreducible k-points) to 3 s (6 bands, 366 irreducible k-points) on 4 vCPUs (AMD EPYC), summing to 8 s.", "Together these used 53 vCPU-minutes."]}}